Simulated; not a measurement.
{"formula": "ZnSnSb2", "space_group": "I-42d", "property": "quasiparticle band gap", "method": {"name": "G₀W₀ from HSE06, without phonons or spin–orbit coupling", "program": "dft", "known_error": "In our tests on six crystals whose gaps in r²SCAN are too narrow to start from, G₀W₀ from HSE06 without spin–orbit coupling was 0.1 to 0.5 eV wider than the measured gap."}, "notes": ["Spin–orbit coupling on Sb and Sn can narrow the gap by tenths of an eV or more where their p or d states form a band edge, above all a degenerate one.", "The DFT code gives the quasiparticle levels, and our own scripts extrapolate them in plane waves and k-points and interpolate them onto a denser mesh of k-points."], "values": {"band_gap_eV": 0.63, "gap_type": "direct", "valence_top_at": "Γ", "conduction_bottom_at": "Γ", "least_direct_gap_eV": 0.63, "numerical_error_eV": 0.06, "quasiparticle_weight_at_valence_top": 0.76, "quasiparticle_weight_at_conduction_bottom": 0.77, "gap_between_the_same_states_in_HSE06_eV": 0.58, "gap_between_the_same_states_with_bare_exchange_eV": 4.8, "band_gap_with_spin_orbit_eV": null}, "measured": ["Measured: band gap 0.4 eV (chalcopyrite, 298 K).", "Measured: band gap 0.4 eV."], "structure": {"cell": {"a": 6.277, "c": 12.607}, "sites": [["Zn", "4a", 0, 0, 0], ["Sn", "4b", 0, 0, 0.5], ["Sb", "8d", 0.2234, 0.25, 0.125]], "relaxed_in": "r²SCAN+rVV10", "starting_structure": "a calculated one from the Materials Project"}, "ground_state": {"method": "r²SCAN+rVV10", "program": "dft", "energy_above_hull_meV_per_atom": 0, "band_gap_eV": 0.25, "band_gap_with_spin_orbit_eV": 0.0, "magnetic_order": "none"}, "notes_on_the_results": {"notes": ["On 75 k-points, with the screening and the empty bands cut off at 100 eV, G₀W₀'s gap is an unconverged 0.74 eV. Extrapolating the mesh, from 32 and 75 points, changes that by +0.03 eV. Extrapolating the basis, by runs with harder PAW files and cutoffs of up to 260 eV on a coarser mesh, and by a remainder that is fitted to higher cutoffs in small cells, changes it by −0.15 eV. The numerical error is about ±0.06 eV, mostly from the basis.", "The gap with spin–orbit coupling isn't given as a value. The coupling leaves r²SCAN with little or no gap. Adding its shifts all the same would leave 0.42 eV, which may be far out."]}, "run_times": {"this_property": ["G₀W₀@HSE06 quasiparticle energies with their ground state, 4 runs (8 atoms): from 28 s (4 k-points, 691 bands, 105 eV screening cutoff) to 79 s (4 k-points, 2,449 bands, 260 eV screening cutoff) on 16 vCPUs (AMD EPYC), summing to 3.2 min.", "G₀W₀@HSE06 quasiparticle energies with their ground state (8 atoms, 75 k-points, 620 bands, 100 eV screening cutoff): 97 s on 60 vCPUs (Intel Xeon).", "G₀W₀@HSE06 quasiparticle energies with their ground state (8 atoms, 4 k-points, 620 bands, 100 eV screening cutoff): 32 s on 4 vCPUs (AMD EPYC).", "r²SCAN+rVV10 single point with band energies, 2 runs (8 atoms, 5×5×5 k-mesh): 11 s (bands at 2 k-points) and 13 s (bands at 15 k-points) on 4 vCPUs (AMD EPYC).", "r²SCAN single point, 2 runs (8 atoms): 7 s (36 k-points) and 10 s (147 k-points) on 4 vCPUs (AMD EPYC).", "r²SCAN single point with band energies, 5 runs (8 atoms, 5×5×5 k-mesh): from 11 s (bands at 10 k-points) to 23 s (bands at 61 k-points) on 4 vCPUs (AMD EPYC), summing to 69 s.", "r²SCAN+SOC single point with band energies (8 atoms, 75 k-points, with a search for the band edges over many further k-points): 16 s on 16 vCPUs (AMD EPYC).", "Together these used 2.7 vCPU-hours."]}}